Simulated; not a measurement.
{"formula": "C5H16Cl2O9P2Zn", "space_group": "P-1", "property": "band gap", "method": {"name": "HSE06, without phonons or spin–orbit coupling, but for the values that name the coupling", "program": "dft"}, "notes": ["HSE06's band edges were sought on its k-mesh, at points where the ground state's bands lie at or near their edges, and where its own levels pointed to a narrower gap. So a place that symmetry doesn't fix is usually taken from those bands, and is only rough.", "Coordinates of k are in the reciprocal axes of the conventional cell."], "values": {"band_gap_eV": 6.26, "gap_type": "indirect", "valence_top_at": "near k = (0.34, −0.06, 0.35)", "conduction_bottom_at": "Γ", "least_direct_gap_eV": 6.3, "least_direct_gap_at": "zone-boundary point k = (0.5, 0, −0.5)", "band_gap_with_spin_orbit_eV": 6.26}, "structure": {"cell": {"a": 7.259, "b": 8.28, "c": 11.624, "alpha": 95.6, "beta": 98.31, "gamma": 92.41}, "sites": [["Zn", "1a", 0, 0, 0], ["Zn", "1e", 0.5, 0.5, 0], ["H", "2i", 0.0118, 0.3092, 0.1524], ["H", "2i", 0.0593, 0.2509, 0.3593], ["H", "2i", 0.0811, 0.4612, 0.4071], ["H", "2i", 0.1536, 0.5899, 0.7723], ["H", "2i", 0.2529, 0.3703, 0.3314], ["H", "2i", 0.2376, 0.6787, 0.4989], ["H", "2i", 0.3128, 0.0174, 0.1461], ["H", "2i", 0.2972, 0.5545, 0.1685], ["H", "2i", 0.3279, 0.1737, 0.0871], ["H", "2i", 0.3312, 0.7807, 0.9295], ["H", "2i", 0.3668, 0.9666, 0.5398], ["H", "2i", 0.4136, 0.6199, 0.6072], ["H", "2i", 0.477, 0.6674, 0.1922], ["H", "2i", 0.4783, 0.8049, 0.0411], ["H", "2i", 0.4736, 0.6928, 0.4778], ["H", "2i", 0.462, 0.0919, 0.3486], ["C", "2i", 0.0056, 0.599, 0.7773], ["C", "2i", 0.1041, 0.3698, 0.3373], ["C", "2i", 0.1097, 0.1784, 0.7404], ["C", "2i", 0.3798, 0.7064, 0.5432], ["C", "2i", 0.3989, 0.8777, 0.6022], ["P", "2i", 0.0611, 0.3159, 0.8687], ["P", "2i", 0.2715, 0.0231, 0.789], ["O", "2i", 0.0576, 0.7832, 0.0659], ["O", "2i", 0.0676, 0.556, 0.1902], ["O", "2i", 0.1835, 0.9451, 0.8806], ["O", "2i", 0.2384, 0.105, 0.1183], ["O", "2i", 0.2414, 0.3939, 0.9308], ["O", "2i", 0.2638, 0.8883, 0.6825], ["O", "2i", 0.4314, 0.5556, 0.1659], ["O", "2i", 0.4505, 0.7418, 0.9632], ["O", "2i", 0.4635, 0.105, 0.8212], ["Cl", "2i", 0.107, 0.9186, 0.3312], ["Cl", "2i", 0.2096, 0.2915, 0.6383]], "relaxed_in": "r²SCAN+rVV10", "starting_structure": "a measured one from the Crystallography Open Database"}, "ground_state": {"method": "r²SCAN+rVV10", "program": "dft", "energy_above_hull_meV_per_atom": 146, "band_gap_eV": 5.05, "magnetic_order": "none"}, "notes_on_the_results": {"notes": ["Spin–orbit coupling doesn't change the gap in r²SCAN on this structure, and so is taken not to change HSE06's."], "on_the_method": {"known_error": "In our tests on 19 crystals other than halides to which it gave over 6 eV, HSE06 missed the measured gap, mostly an edge of absorption, by 0.65 eV on average, and was usually too narrow."}}, "run_times": {"this_property": ["HSE06 single point with band energies (70 atoms, 12 k-points, bands at 9 k-points): 38 s on 32 vCPUs (AMD EPYC).", "r²SCAN single point, 2 runs (70 atoms): 10 s (18 k-points) and 23 s (60 k-points) on 16 vCPUs (AMD EPYC).", "r²SCAN single point with band energies, 2 runs (70 atoms, 18 k-points): 30 s (bands at 65 k-points) and 33 s (bands at 61 k-points) on 16 vCPUs (AMD EPYC).", "r²SCAN+SOC single point with band energies (70 atoms, 18 k-points, with a search for the band edges over many further k-points): 44 s on 16 vCPUs (AMD EPYC).", "Together these used 58 vCPU-minutes.", "Of these, the runs added for a study of the band edges with spin–orbit coupling (methods run: r²SCAN, r²SCAN+SOC) used 37 vCPU-minutes.", "A calculation may also rest on runs that weren't added for it."]}}